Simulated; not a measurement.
{"formula": "CaCoOsO6", "space_group": "P312", "property": "magnetic ground state among collinear orders", "method": {"name": "r²SCAN+U (U = 2.3 eV on Co)", "program": "dft", "known_error": "On oxides and halides with a U in our tests, it told rightly whether a magnet has a net moment or is an antiferromagnet in 158 of 184, missed measured ordered moments by 0.3 μB on average, and gave an order to 10 of 11 that really have none. Its competing phases and elements may have used any of our builds. Put on one zero, their energies agreed within 0.13 meV per atom in nine of ten, but about one magnetic run in fifty ended in another state."}, "notes": ["The moments are spins alone, and a site's is that within a sphere whose radius is about 0.4 of its atom's shortest bond. That holds only a third to three quarters of a 4d or 5d ion's spin.", "The values with spin–orbit coupling rest on a further run, with no atom moved and the spins started along c. All the others leave it out.", "The magnetic orders were compared without spin–orbit coupling, which is strong on Os, and can change which is lowest."], "caution": "Some of these results are doubtful; see the notes after them.", "values": {"magnetic_order": "antiferromagnetic", "kind_of_order_is_decided_in_this_method": true, "net_moment_μB_per_formula_unit": 0.0, "site_moments_μB": {"Os": [0.39, -0.39], "O": [0.04, -0.04]}, "with_spin_orbit": {"sizes_of_spin_moments_μB": {"Os": 0.35}}, "without_it_on_the_same_k_points": {"sizes_of_spin_moments_μB": {"Os": 0.39}}, "list_of_orders": [{"order": "the ground state's order (spins opposed in all of the Os–Os pairs at 4.97 Å and 2/3 at 5.01 Å)", "energy_meV_per_magnetic_atom": -13.7}, {"order": "spins opposed in all of the Os–Os pairs at 4.97 Å and none at 5.01 Å", "energy_meV_per_magnetic_atom": -9.1}, {"order": "spins opposed in half of the Os–Os pairs at 4.97 Å and 2/3 at 5.01 Å", "energy_meV_per_magnetic_atom": -9.1}, {"order": "spins opposed in none of the Os–Os pairs at 4.97 Å and 2/3 at 5.01 Å", "energy_meV_per_magnetic_atom": -3.9}, {"order": "parallel spins", "energy_meV_per_magnetic_atom": 0}]}, "structure": {"cell": {"a": 5.011, "c": 4.973}, "sites": [["Ca", "1a", 0, 0, 0], ["Co", "1d", "1/3", "2/3", 0.5], ["Os", "1f", "2/3", "1/3", 0.5], ["O", "6l", -0.0002, 0.3776, 0.7084]], "relaxed_in": "r²SCAN+U (U = 2.3 eV on Co)", "starting_structure": "a calculated one from the Alexandria database"}, "ground_state": {"method": "r²SCAN+U", "program": "dft", "energy_above_hull_meV_per_atom": 30}, "notes_on_the_results": {"notes": ["By their coarse meshes of k-points, the list's energies can be several meV off.", "Spins are opposed in all of the Os–Os pairs at 4.97 Å and in 2/3 at 5.01 Å. The spins form alternating (101) layers, 3.3 Å apart.", "This is the lowest state found from 12 collinear starts. The list's distances and energies, per Os, are from rougher runs with fewer k-points, on the structure relaxed from parallel spins. With the full k-points, and relaxed only where that promised a gain, this state lies 13.7 meV per Os below parallel spins. Relaxing this order promised next to no gain, so its structure is the one to which the parallel start relaxed. The list leaves out the state without moments, which lies at +167.", "A run that starts from free atoms' orbitals, with high parallel spins, ends instead in a metal with moments of 1.7 μB. That lies 78 meV per atom above the lowest state that a search of the orbitals finds, with both on a starting guess that a learned potential had relaxed and DFT hadn't.", "The crystal has moments on Os, which has no U, and in our tests on such compounds the gap in r²SCAN+U was typically a third of HSE06's."]}}